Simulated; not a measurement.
{"formula": "ScWFe", "space_group": "Imma", "property": "relaxed structure and formation energy", "method": {"name": "r²SCAN", "program": "dft", "known_error": "On magnetic metals in our tests, it missed measured formation enthalpies by 0.08 eV per atom and volumes by 2% on average. Its competing phases and elements may have used any of our builds. Put on one zero, their energies agreed within 0.13 meV per atom in nine of ten, but about one magnetic run in fifty ended in another state."}, "notes": ["A learned potential took the relaxation's first steps, and DFT finished it. No distortion of lower symmetry was looked for, except any that an order of spins or orbitals brings, so the crystal may be unstable against one.", "The values with spin–orbit coupling rest on a further run, with no atom moved and the spins started along c. All the others leave it out.", "The hull is built from a list of measured and predicted phases of these elements, in the same method. Most of those were relaxed by a learned potential and then loosely by DFT, which in a few left the potential's cell as it was.", "In our tests the cohesive energies of 22 transition metals missed by 0.4 eV per atom on average, and a compound carries its elements' errors in proportion.", "The states at the Fermi level are averaged over about 0.1 eV.", "The formation energy is relative to hcp Sc (ferromagnetic in r²SCAN, unlike the real metal; the moments lower that metal by about 40 meV per Sc atom), bcc W and ferromagnetic bcc Fe.", "Our list of phases has no other structure of this formula, so none was compared.", "r²SCAN puts the magnetic metals Cr, Fe and Co too low in energy beside many of their compounds, so one that has been made can seem unstable, most of all where that element is among its competing phases. In our tests, the formation energies of CoSb, Co₂P, Zr₂Co, HfCo₂, FeGe, FeSi and Cr₃Si lay about 0.1 to 0.2 eV per atom above measured ones, but those of Pt's alloys with Cr or Fe (CrPt₃, FePt, FePt₃ and Fe₃Pt) lay about as far below.", "r²SCAN can give a metal moments that are too large, or that the real one lacks, and can choose the wrong order."], "structure": {"cell": {"a": 5.188, "b": 5.2, "c": 7.287}, "sites": [["Sc", "4e", 0, 0.25, 0.6267], ["W", "4c", 0.25, 0.25, 0.25], ["Fe", "4a", 0, 0, 0]], "relaxed_in": "r²SCAN", "before_relaxation": {"source": "a calculated one from the Alexandria database", "space_group": "Imma", "cell": {"a": 5.217, "b": 5.236, "c": 7.109}, "sites": [["Sc", "4e", 0, 0.25, 0.6299], ["W", "4c", 0.25, 0.25, 0.25], ["Fe", "4a", 0, 0, 0]]}}, "values": {"formation_energy_eV_per_atom": 0.048, "energy_above_hull_meV_per_atom": 131, "cohesive_energy_eV_per_atom": 5.51, "band_gap_eV": 0.0, "states_at_fermi_level_per_eV_per_atom": 0.74, "unenhanced_sommerfeld_coefficient_mJ_per_K2_per_mol_of_atoms": 1.74, "density_g_per_cm3": 9.62, "volume_Å3_per_atom": 16.38, "magnetic_order": "antiferromagnetic", "kind_of_order_is_decided_in_this_method": true, "net_moment_μB_per_formula_unit": 0.0, "formation_energy_with_spin_orbit_eV_per_atom": 0.053, "band_gap_with_spin_orbit_eV": 0.0, "states_at_fermi_level_with_spin_orbit_per_eV_per_atom": 0.72, "dimensions_of_bonding": 3, "is_polar": false, "nearest_neighbours_Å": {"W–Fe": 2.59, "Sc–Fe": 3.01}, "neighbours": {"Sc": "6 Fe (2 at 3.01 and 4 at 3.04 Å), 6 W at 3.04 Å and 4 Sc (2 at 3.16 and 2 at 3.19 Å)", "W": "4 Fe at 2.59 Å, 2 W at 2.59 Å and 6 Sc at 3.04 Å [icosahedron]", "Fe": "4 W at 2.59 Å, 2 Fe at 2.60 Å and 6 Sc (2 at 3.01 and 4 at 3.04 Å) [icosahedron]"}, "lowest_mixture_of_other_formulas": [{"formula": "ScFe2", "space_group": "Fd-3m", "share_of_atoms": 0.5, "formation_energy_eV_per_atom": -0.164, "structure_is_from": "the Materials Project"}, {"formula": "W", "share_of_atoms": 0.333}, {"formula": "Sc", "share_of_atoms": 0.167}], "energy_above_that_mixture_meV_per_atom": 131}, "run_times": {"relaxation_and_ground_state": ["The learned potential PET-OMat, first guess at the structure, which DFT may not use (6 atoms): 8 s on 4 vCPUs (AMD EPYC).", "r²SCAN single point, 11 runs: from 9 s (6 atoms, 7×7×7 k-mesh, light settings) to 38 s (12 atoms, 192 k-points, spin-polarised, light settings) on 4 vCPUs (Intel Xeon), summing to 4.2 min.", "r²SCAN single point, 8 runs (spin-polarised): from 12 s (6 atoms, 10×10×10 k-mesh) to 32 s (24 atoms, 96 k-points, light settings) on 16 vCPUs (Intel Xeon), summing to 3.0 min.", "r²SCAN relaxation, 3 runs (spin-polarised): from 11 s (12 atoms, 200 k-points, 5 steps) to 33 s (12 atoms, 200 k-points, 6 steps) on 16 vCPUs, summing to 58 s.", "r²SCAN single point, 3 runs (6 atoms, spin-polarised, light settings): from 39 s (300 k-points) to 52 s (384 k-points) on 4 vCPUs (Intel Xeon), summing to 2.2 min.", "r²SCAN single point with band energies (12 atoms, 480 k-points, bands at 215 k-points, spin-polarised): 37 s on 16 vCPUs (AMD EPYC).", "r²SCAN single point with density of states (12 atoms, 96 k-points, 768-point k-mesh for the density of states, spin-polarised): 28 s on 16 vCPUs (Intel Xeon).", "r²SCAN+SOC single point with density of states (12 atoms, 96 k-points, 768-point k-mesh for the density of states): 1.8 min on 16 vCPUs (Intel Xeon).", "Together these used 2.2 vCPU-hours."]}}